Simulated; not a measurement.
{"formula": "Sr2InRuO6", "space_group": "C2/m", "property": "band gap and magnetic moments under pressure", "method": {"name": "r²SCAN, from cells of slightly less and more volume with the shape and atoms relaxed, at 0 K", "program": "dft", "known_error": "In our tests of r²SCAN on nine mostly stiff crystals without moments, the gap's dE/d ln V was on average 1.0 eV from the measured one and its dE/dP 7 meV per GPa, though a soft crystal's error per GPa can be many times that, and those tests say nothing of a magnet's slopes."}, "notes": ["The remaining notes are on the crystal's structure and ground state.", "r²SCAN can choose the wrong magnetic order, or give one to a crystal that really has none."], "caution": "Some of these results are doubtful; see the notes after them.", "structure": {"cell": {"a": 9.804, "b": 5.669, "c": 5.749, "beta": 125.32}, "sites": [["Sr", "4i", 0.2485, 0, 0.7411], ["In", "2a", 0, 0, 0], ["Ru", "2d", 0, 0.5, 0.5], ["O", "4i", 0.2624, 0, 0.1879], ["O", "8j", 0.0411, 0.2593, 0.3043]], "relaxed_in": "r²SCAN", "starting_structure": "a calculated one, made by putting other elements into a structure from the Materials Project or the Crystallography Open Database and relaxing it with the learned potential PET-OMat"}, "values": {"gap_slope_with_pressure_meV_per_GPa": null, "gap_slope_with_log_volume_eV": null, "least_direct_gap_slope_with_log_volume_eV": -1.05, "log_moment_slope_with_log_volume": 0.1, "hydrostatic_bulk_modulus_GPa": 159}, "ground_state": {"method": "r²SCAN", "program": "dft", "energy_above_hull_meV_per_atom": 0, "band_gap_eV": 1.34, "magnetic_order": "antiferromagnetic"}, "notes_on_the_results": {"notes": ["With 2% less and more volume (steps of 0.02 in ln V), and the shape and atoms relaxed, in the same magnetic order, the pressure changes by +3.34 and −3.04 GPa, which is a bulk modulus of 159 GPa. Each 1% of volume changes a by 0.33%, b by 0.37% and c by 0.26%, and the angles too.", "The r²SCAN gap changes by +7 meV when squeezed and by −21 meV when stretched. Those make no single slope, as the bottom of the conduction bands moves to another k-point when squeezed. The squeezed side alone gives a dE/d ln V of −0.35 eV and the stretched side −1.04, and neither counts as a result.", "The least direct gap changes by +19 meV when squeezed and by −23 meV when stretched, so its dE/d ln V is −1.05 eV and its dE/dP is 6.6 meV per GPa.", "The integral of the spin density's size, which is 0.30 μB per atom, changes by −0.20% when squeezed and by +0.20% when stretched, so d ln m/d ln V is 0.10.", "The remaining notes are on the crystal's structure and ground state.", "Without a U, the gap in r²SCAN of a compound with moments on an open d shell can be several times too narrow.", "The ground state leaves out spin–orbit coupling, which is strong on Ru, and can change or remove the moments, and with them the order and any gap."]}, "run_times": {"this_property": ["r²SCAN relaxation in a fixed cell, 9 runs (20 atoms, 150 k-points, spin-polarised): from 20 s (2 steps) to 45 s (4 steps) on 16 vCPUs, summing to 4.6 min.", "r²SCAN single point with band energies, 3 runs (20 atoms, 150 k-points, bands at 83 k-points, spin-polarised): 22 to 40 s each on 16 vCPUs, summing to 89 s.", "Together these used 98 vCPU-minutes."]}}